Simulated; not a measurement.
{"formula": "Cu3SbS4", "space_group": "Pmn2_1", "property": "point defect", "of": {"defect": "Cu vacancy", "site": ["Cu", "4b", 0.2514, 0.3316, 0.499]}, "method": {"name": "r²SCAN supercell at one k-point, searched from several starting structures in PBEsol, corrected for its size, and set against HSE06's band edges", "program": "VASP 6.6.1, with our DFT code for the band edges and the permittivity, and pydefect 0.10.1 for the correction", "known_error": "This sort of defect wasn't checked systematically, but donors' levels deeper than 0.1 eV were 0.4 eV from measured ones on average, and anion vacancies' 0.6 eV; formation energies were 0.5 eV off for Schottky and Frenkel pairs, nearly all in halides, and a like calculation of neutral oxygen vacancies was 0.8 eV off; those tests had no host whose gap r²SCAN closes."}, "notes": ["The values leave out spin–orbit coupling.", "The remaining notes are on the crystal's structure and ground state.", "A real form can lie above another if it is made at high pressure or temperature. DFT can also misrank two forms, as r²SCAN puts rutile above anatase, and hcp Co above bcc.", "r²SCAN puts Cu's and Ag's filled d levels too high, so such a compound's gap is typically 0.6 to 1.1 eV too narrow, and can close."], "caution": "Some of these results are doubtful; see the notes after them.", "structure": {"cell": {"a": 7.551, "b": 6.544, "c": 6.266}, "sites": [["Cu", "2a", 0, 0.1664, 0], ["Cu", "4b", 0.2514, 0.3316, 0.499], ["Sb", "2a", 0, 0.8333, 0.5026], ["S", "2a", 0, 0.1802, 0.6356], ["S", "2a", 0, 0.8324, 0.1145], ["S", "4b", 0.2388, 0.3428, 0.1352]], "relaxed_in": "r²SCAN", "starting_structure": "a calculated one from the Materials Project"}, "values": {"host_band_gap_eV": 0.47, "stable_charges": [0, -1], "further_charges_may_be_stable": true, "transition_levels": [{"charges": "0/-1", "above_valence_band_eV": null, "below_conduction_band_eV": null}], "formation_energy_with_fermi_level_at_valence_band_top_eV": {"0": null, "-1": 0.55}, "formation_energy_with_fermi_level_in_mid_gap_eV": 0.31, "growth_for_these_energies": {"favours_the_defect": "most", "chemical_potentials_from_elements_at_0_K_eV": {"Cu": -0.58}, "in_equilibrium_with": ["the phases into which the crystal would decompose, in its place", "elemental S", "solid CuS from our own calculations"]}}, "ground_state": {"method": "r²SCAN", "program": "our DFT code", "energy_above_hull_meV_per_atom": 21, "magnetic_order": "none"}, "notes_on_the_results": {"notes": ["Charges from +1 to −1 were calculated, in a supercell of 64 atoms whose images lie 11.8 Å apart. There, at one mean-value k-point, away from Γ, VASP relaxed seven defect structures with PBEsol, and then, with r²SCAN, the best at each charge that the defect held. A relaxation stops, often at its first step in the second functional, once it is predicted to gain under 4 meV more in the first or 8 meV in the second, and that gain is counted. One that runs out of steps may have up to 50 meV left. The size correction (after Kumagai and Oba) uses a static permittivity of 19 to 26 by axis, from our DFT code's perturbation theory with r²SCAN. That functional gives this crystal next to no gap, so the permittivity is a rough one, from a coarse k-mesh that avoids the points of high symmetry. Of two sites it is on the one that is lowest at a charge of −1, by 0.02 eV in PBEsol. Its other charges were started only there, and on another site its levels may differ.", "Aligned by the mean electrostatic potential, HSE06's valence-band top lies 0.61 eV below r²SCAN's, and its conduction-band bottom 0.13 eV below r²SCAN's, whose gap is 0.00 eV with the supercell's settings. Since its bands meet or nearly do, r²SCAN's edges needn't be the same states as HSE06's, so whatever rests on them is rough. Unless it is said below, a deep level stays put while those edges move, so its depth changes by that edge's shift.", "The level (0/−1) isn't settled: at a charge of 0, not every starting structure settled in the search for a distortion that traps its hole. It isn't known whether the defect can turn positive.", "At a charge of −1, its 4 nearest S (at first 2.28 to 2.31 Å away) move about 0.05 Å inwards.", "These energies put the crystal 21 meV per atom above its competing phases of other formulas, which is within the functional's error, so it is taken as level with them, which narrows the chemical potentials' range or fixes them.", "These further numbers aren't settled. A state at a charge of 0 isn't counted, since some of the charge is in a band. If it is counted, then by r²SCAN's own states, at +1, 0 and −1, (0/−1) lies 0.11 eV inside the valence band. A carrier in a wide orbital is counted from its band edge there, and moves with it from r²SCAN to HSE06. The energy of so spread a hole depends on the cell. At its one k-point, the perfect crystal's highest filled level lies 0.16 eV below the valence-band top.", "These numbers aren't settled, and are only for information. With the Fermi level at the valence-band top, the formation energy came out at 0.44 eV or less at a charge of 0. A bound isn't a run's energy, but that of the next charge with a weakly bound carrier added.", "The remaining notes are on the crystal's structure and ground state.", "Another structure of this formula, a measured one (COD 9011133) in space group I-42m, lies 7 meV per atom below the crystal."]}, "run_times": {"this_property": ["Our DFT code, r²SCAN single point (16 atoms, 36 k-points): 13 s on 4 vCPUs (AMD EPYC).", "Our DFT code, HSE06 single point with band energies, 2 runs (16 atoms, 54 k-points, bands at 4 k-points): 3.1 to 3.6 min each on 16 vCPUs (AMD EPYC).", "Our DFT code, HSE06 single point (16 atoms, 54 k-points): 1.7 min on 16 vCPUs (AMD EPYC).", "Our DFT code, r²SCAN single point with band energies (16 atoms, 64 k-points, bands at 4 k-points): 17 s on 4 vCPUs (AMD EPYC).", "Our DFT code, r²SCAN DFPT permittivity and Born charges with their ground state (16 atoms, 36 k-points): 4.6 min on 16 vCPUs (AMD EPYC).", "Our DFT code, r²SCAN DFPT Γ-point phonons with their ground state (16 atoms, 36 k-points): 47 min on 16 vCPUs (AMD EPYC).", "pydefect, finite-size charge corrections, 7 runs: 2 to 3 s each on 4 vCPUs, summing to 15 s.", "Its runs, timed or not, include those on the perfect crystal, and any on an element, but not those behind its hull of competing phases."]}}